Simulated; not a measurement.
{"formula": "Zn4TeSe3", "space_group": "P-43m", "property": "core-level binding energy in X-ray photoemission", "of": {"line": "Zn 2p3/2"}, "method": {"name": "HSE06 without the valence electrons' spin–orbit coupling, with a core electron taken out of one atom in a supercell of 32 atoms, and the valence electrons relaxed (ΔSCF)", "program": "dft", "known_error": "In our tests without moments, this calculation in HSE06 put 15 measured lines of elements past Ti too low by 0.4 to 2.8 eV, so only differences between one element's crystals should be set against measurements."}, "notes": ["The hole leaves the supercell charged. The DFT code adds 0.33 eV for its periodic images, with the electrons' permittivity of 6.8 that it gives in r²SCAN.", "Counted from the valence band's top, an energy tells as much of that top as of the atom's charge, and a spectrum that is counted from the Fermi level would lie higher.", "If the valence band's top is mainly of the p states of Te, spin–orbit coupling would raise it, and the energy with it, by tenths of an eV.", "The energies are the calculation's own, with no measured line to set their scale. In the supercell, the DFT code's search for a lower state of the electrons was off. Satellites, vibrations and surfaces are left out.", "The remaining notes are on the crystal's structure and ground state.", "The gap in r²SCAN+rVV10 is typically 20 to 30% too narrow, by our tests.", "With spin–orbit coupling a gap in r²SCAN+rVV10 is usually too narrow, so it needn't be nearer the real one than the gap without."], "structure": {"cell": {"a": 5.754}, "sites": [["Zn", "4e", 0.2591, 0.2591, 0.2591], ["Te", "1a", 0, 0, 0], ["Se", "3c", 0, 0.5, 0.5]], "relaxed_in": "r²SCAN+rVV10", "starting_structure": "an ordered model of a disordered alloy, made by putting other elements into a structure from the Materials Project or the Crystallography Open Database and relaxing it with the learned potential PET-OMat"}, "values": {"binding_energy_from_the_valence_band_top_eV": 1018.45, "counted_from": "the valence band's top"}, "ground_state": {"method": "r²SCAN+rVV10", "program": "dft", "energy_above_hull_meV_per_atom": 20, "magnetic_order": "none"}, "notes_on_the_results": {"notes": ["The same calculation in plain r²SCAN gives 1024.06 eV. Part of that difference is the core's own, and alike in all of the element's crystals."]}, "run_times": {"this_property": ["HSE06 single point (8 atoms, 108 k-points): 21 s on 16 vCPUs (AMD EPYC).", "r²SCAN DFPT permittivity and Born charges with their ground state (8 atoms, 5×5×5 k-mesh, 7×7×7 k-mesh for the density and further k-points of its own for the field's response): 69 s on 4 vCPUs (AMD EPYC).", "pydefect, image-charge correction: 3 s on 4 vCPUs (AMD EPYC).", "HSE06 ΔSCF core-level binding energy from a ground state and a spin-polarised core-hole run (32 atoms, 3×3×3 k-mesh): 11 min on 32 vCPUs (AMD EPYC).", "r²SCAN+rVV10 single point (8 atoms, 108 k-points): 7 s on 4 vCPUs (AMD EPYC).", "r²SCAN single point (8 atoms, 108 k-points): 8 s on 4 vCPUs (AMD EPYC).", "r²SCAN ΔSCF core-level binding energy from a ground state and a spin-polarised core-hole run (32 atoms, 3×3×3 k-mesh): 67 s on 16 vCPUs (AMD EPYC).", "Together these used 6.5 vCPU-hours."]}}